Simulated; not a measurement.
{"layers_of": "CH3", "formula": "CH3", "series": "Only the coverage changes.", "face": "Al₃Sc(111)", "about": "Part of a network of reactions for the thermal atomic layer deposition of Al3Sc on itself. The slab was cut from the crystal at rev-vdW-DF2's lattice (a = 4.094 Å), and is 7.3 Å thick, with its lowest 50% of atoms held and Al and Sc outermost. In rev-vdW-DF2 it had the lowest surface energy of 9 endings of 5 low-index faces that aren't polar, each in its smallest cell, at chemical potentials midway between those of the film's equilibria with its two neighbouring solids. In rev-vdW-DF2's tests of this slab with Cl, CO and an adatom, a finer k-mesh than the energies' moved an energy of adsorption by up to 0.03 eV (2.3%), a wider cell (where the site was the same) by 0.04 eV (2.8%), and more held layers by 0.11 eV (7.6%), where the percentages are of those energies' mean size.", "method": "Plane-wave PAW DFT in our DFT code. rev-vdW-DF2 made the structures and vibrations, from starts that learned potentials proposed, and r²SCAN+rVV10, optB88-vdW and RPBE are single points on those structures. optB88-vdW is close kin to rev-vdW-DF2, so their agreement shows little. RPBE has no dispersion, so it binds large fragments too weakly, to the slab and to each other. A star marks what is adsorbed. Energies are electronic, with no zero-point energy unless they say so. PET-MAD ran with D3 dispersion. The slab is Al48Sc16, with its lowest 32 atoms held, in a cell of 1.16 nm² by 25 Å, with a dipole correction. Its k-mesh is 2×2 shifted for structures and 3×3 shifted for energies, which are extrapolated from a Gaussian smearing of 0.2 eV. Each energy had a search for lower electronic states. rev-vdW-DF2's also tested for a magnet, and the other methods have spin only where it found one. Each layer is the lowest that was found with every copy whole and touching the slab, and with no atom of the slab over about 1.8 Å from its site. It has to repeat with the cell, so an order that doesn't fit is missed. Copies may not come within bonding distance, of about 1.25 single bonds, except by metal, Si or B atoms, or as bare P. Nothing here tests a layer against breaking up, or against a compound of the film.", "known_errors": ["Against 9 binding energies of H, O and small molecules on Ru, Rh and Ir, derived from measurements, the mean absolute error was 0.33 eV (29% of the mean size) in rev-vdW-DF2, 0.49 (43%) in r²SCAN+rVV10, 0.33 (29%) in optB88-vdW and 0.29 (25%) in RPBE. In rev-vdW-DF2, all of them were too strong. RPBE's error is mostly that of NH₃ and two alkanes, which it binds too weakly or not at all. In rev-vdW-DF2, 7 differences between them of over 0.2 eV (0.61 on average) were 25% off, and 100% had the right sign. So rev-vdW-DF2 missed our pass mark (0.2 eV and 25%, with differences under 50% off and 85% right in sign). Trends between faces are barely tested. No measured case had a halogen, a precursor or a large ligand, or was on Mo or a compound.", "Against the 7 densest layers seen in vacuum on Ru and Rh, the mean absolute error was 0.10 of a layer (17% of the mean size) in rev-vdW-DF2, 0.14 (23%) in r²SCAN+rVV10, 0.10 (17%) in optB88-vdW and 0.08 (14%) in RPBE. Ours end where one more molecule binds by under 30 kT, partly at assumed temperatures, and Cl's and Br's were 56% and 31% too dense in rev-vdW-DF2, though slow sticking may limit the measured ones. Against 2 measured falls of binding with coverage on Ru, the mean absolute error was 0.18 eV (41% of the mean size) in rev-vdW-DF2, 0.15 (34%) in r²SCAN+rVV10, 0.18 (40%) in optB88-vdW and 0.07 (16%) in RPBE. So rev-vdW-DF2 met our pass mark (20% in the layers, and 0.2 eV and 50% in the falls). No measured case was of a large ligand, or on Mo or a compound.", "For 42 random fragments and faces, a search twice as long from another seed differed by 0.010 eV a copy on average over 216 counts (4% of their mean change with coverage), and 0.24 at worst, where no atom of the slab had moved by over 0.8 Å. Where one had, it was 0.037 eV a copy on average over 69 counts (11% of their mean change with coverage), and 0.23 at worst.", "In 54 random cases with no spin in the narrower cells, VASP's r²SCAN+rVV10 gave the changes in a copy's mean energy with coverage within 0.011 eV of this program's on average (2.4% of their mean size), and 0.05 eV at worst."], "search": "At each count the learned potential PET-MAD began 80 to 96 relaxations, of ordered and random arrangements and of changes to the lowest. Another learned potential also ranked the lowest, with short anneals. DFT relaxed up to 4 of each count, and a lower one may exist.", "reaction": "CH3(g) → CH3*", "how_to_read": "A further copy's energy is the mean for those added since the row before. Structures have z from the clean slab's highest atom, and leave out H. Distances between copies leave out H. Only the last listed copy vibrates, with everything else still, and it needn't be a typical one.", "clean_face_in_rev-vdW-DF2": {"sides_Å": [[11.58, 0.0], [-5.79, 10.03]], "repeats_of_its_smallest_cell": 4, "work_function_eV": 4.43, "highest_atoms_Å": "Sc 0.00 0.00 -0.20; Sc -2.90 5.02 -0.20; Sc 5.79 0.00 -0.20; Sc 2.89 5.02 -0.20; Al -2.90 10.00 -0.02; Al -0.01 4.99 -0.02; Al 2.89 10.00 -0.02; Al 5.78 4.99 -0.02; Al 1.43 2.52 0.00; Al -1.46 7.53 0.00; Al 7.22 2.52 0.00; Al 4.33 7.53 0.00; Al -1.43 2.53 -0.02; Al -4.32 7.54 -0.02; Al 4.36 2.53 -0.02; Al 1.47 7.54 -0.02"}, "layers": [{"copies": 1, "per_nm²": 0.9, "each_further_copy_eV": {"rev-vdW-DF2": -2.17, "r²SCAN+rVV10": -2.06, "optB88-vdW": -2.14, "RPBE": -1.65, "range": "0.52 eV, 26% of their mean size (0.11 eV without RPBE)", "signs": "agree"}, "in_rev-vdW-DF2": {"copies_by_their_bonds": {"C to 1 Al and 1 Sc; H to 1 Sc": 1}, "bonds_to_the_slab_Å": {"C–Al": "2.11", "C–Sc": "2.57", "H–Sc": "2.22"}, "mean_bader_charge_e": -0.76, "work_function_eV": 4.29, "largest_move_of_a_slab_atom_Å": 0.2, "the_last_copy's_wavenumbers_cm-1": "134 175 204 385 622 680 1235 1319 1418 2789 2929 2977", "structure_Å": "C 1.14 5.15 1.81"}}, {"copies": 4, "per_nm²": 3.4, "each_further_copy_eV": {"rev-vdW-DF2": -2.2, "r²SCAN+rVV10": -2.09, "optB88-vdW": -2.18, "RPBE": -1.67, "range": "0.53 eV, 26% of their mean size (0.11 eV without RPBE)", "signs": "agree"}, "mean_of_all_copies_eV": {"rev-vdW-DF2": -2.19, "r²SCAN+rVV10": -2.08, "optB88-vdW": -2.17, "RPBE": -1.67}, "in_rev-vdW-DF2": {"copies_by_their_bonds": {"C to 1 Al and 1 Sc; H to 1 Sc": 4}, "bonds_to_the_slab_Å": {"C–Al": "2.10", "C–Sc": "2.59", "H–Sc": "2.22"}, "to_the_nearest_other_copy_Å": "5.79", "mean_bader_charge_e": -0.77, "work_function_eV": 3.88, "largest_move_of_a_slab_atom_Å": 0.23, "the_last_copy's_wavenumbers_cm-1": "135 177 203 392 620 684 1232 1320 1419 2773 2927 2976", "structure_Å": "C -0.78 8.41 1.81; C 7.90 3.39 1.81; C 2.11 3.39 1.81; C 5.01 8.40 1.81"}}, {"copies": 6, "per_nm²": 5.2, "each_further_copy_eV": {"rev-vdW-DF2": -1.94, "r²SCAN+rVV10": -1.84, "optB88-vdW": -1.93, "RPBE": -1.31, "range": "0.63 eV, 36% of their mean size (0.10 eV without RPBE)", "signs": "agree"}, "mean_of_all_copies_eV": {"rev-vdW-DF2": -2.11, "r²SCAN+rVV10": -2.0, "optB88-vdW": -2.09, "RPBE": -1.55}, "in_rev-vdW-DF2": {"copies_by_their_bonds": {"C to 1 Al and 1 Sc": 4, "C to 1 Al and 1 Sc; H to 1 Sc": 2}, "bonds_to_the_slab_Å": {"C–Al": "2.10 to 2.12", "C–Sc": "2.55 to 2.62", "H–Sc": "2.22"}, "to_the_nearest_other_copy_Å": "3.29 to 3.44", "mean_bader_charge_e": -0.76, "work_function_eV": 3.71, "largest_move_of_a_slab_atom_Å": 0.28, "the_last_copy_is_bonded": "C to 1 Al and 1 Sc", "the_last_copy's_wavenumbers_cm-1": "149 186 292 389 584 627 1194 1358 1405 2844 2931 2983", "structure_Å": "C 2.01 3.43 1.83; C 4.90 8.44 1.83; C 4.87 1.52 1.76; C 7.76 6.54 1.76; C 7.95 3.25 1.77; C -0.73 8.27 1.77"}}, {"copies": 8, "per_nm²": 6.9, "each_further_copy_eV": {"rev-vdW-DF2": -1.93, "r²SCAN+rVV10": -1.83, "optB88-vdW": -1.92, "RPBE": -1.26, "range": "0.67 eV, 39% of their mean size (0.10 eV without RPBE)", "signs": "agree"}, "mean_of_all_copies_eV": {"rev-vdW-DF2": -2.06, "r²SCAN+rVV10": -1.96, "optB88-vdW": -2.05, "RPBE": -1.48}, "in_rev-vdW-DF2": {"copies_by_their_bonds": {"C to 1 Al and 1 Sc": 8}, "bonds_to_the_slab_Å": {"C–Al": "2.10 to 2.12", "C–Sc": "2.58 to 2.65"}, "to_the_nearest_other_copy_Å": "3.30", "mean_bader_charge_e": -0.75, "work_function_eV": 3.52, "largest_move_of_a_slab_atom_Å": 0.31, "the_last_copy's_wavenumbers_cm-1": "185 224 333 375 546 618 1180 1370 1409 2844 2947 2987", "structure_Å": "C 4.85 1.58 1.74; C 1.96 6.59 1.74; C 4.92 8.31 1.78; C 7.82 3.30 1.78; C 2.03 3.30 1.78; C 7.74 6.59 1.74; C -0.87 8.31 1.78; C 10.64 1.58 1.74"}}, {"copies": 10, "per_nm²": 8.6, "each_further_copy_eV": {"rev-vdW-DF2": -1.5, "r²SCAN+rVV10": -1.43, "optB88-vdW": -1.46, "RPBE": -0.68, "range": "0.82 eV, 65% of their mean size (0.07 eV without RPBE)", "signs": "agree"}, "mean_of_all_copies_eV": {"rev-vdW-DF2": -1.95, "r²SCAN+rVV10": -1.85, "optB88-vdW": -1.93, "RPBE": -1.32}, "in_rev-vdW-DF2": {"copies_by_their_bonds": {"C to 1 Al and 1 Sc": 10}, "bonds_to_the_slab_Å": {"C–Al": "2.09 to 2.13", "C–Sc": "2.57 to 2.67"}, "to_the_nearest_other_copy_Å": "3.08 to 3.29", "mean_bader_charge_e": -0.74, "work_function_eV": 3.47, "largest_move_of_a_slab_atom_Å": 0.33, "the_last_copy's_wavenumbers_cm-1": "222 289 310 389 537 620 1183 1400 1421 2956 3022 3033", "structure_Å": "C -1.91 6.67 1.72; C 3.88 6.67 1.72; C 3.93 0.17 1.71; C 9.72 0.17 1.71; C 0.92 8.52 1.69; C 6.71 8.52 1.69; C 3.79 3.25 1.76; C 9.58 3.25 1.76; C 6.71 5.00 1.75; C 0.92 5.00 1.75"}}, {"copies": 12, "per_nm²": 10.3, "each_further_copy_eV": {"rev-vdW-DF2": -1.52, "r²SCAN+rVV10": -1.48, "optB88-vdW": -1.49, "RPBE": -0.67, "range": "0.85 eV, 66% of their mean size (0.04 eV without RPBE)", "signs": "agree"}, "mean_of_all_copies_eV": {"rev-vdW-DF2": -1.88, "r²SCAN+rVV10": -1.79, "optB88-vdW": -1.86, "RPBE": -1.21}, "in_rev-vdW-DF2": {"copies_by_their_bonds": {"C to 1 Al and 1 Sc": 12}, "bonds_to_the_slab_Å": {"C–Al": "2.10", "C–Sc": "2.65 to 2.66"}, "to_the_nearest_other_copy_Å": "3.29", "mean_bader_charge_e": -0.73, "work_function_eV": 3.41, "largest_move_of_a_slab_atom_Å": 0.27, "the_last_copy's_wavenumbers_cm-1": "287 301 357 401 523 608 1176 1417 1443 2983 3030 3072", "structure_Å": "C 6.78 1.68 1.70; C 9.62 0.03 1.71; C 0.99 1.68 1.70; C 0.94 5.04 1.71; C 0.94 8.33 1.70; C 6.73 8.33 1.70; C 3.84 3.32 1.70; C 3.83 0.03 1.71; C 3.89 6.69 1.70; C 6.73 5.04 1.71; C -1.90 6.69 1.70; C 9.63 3.32 1.70"}}, {"copies": 13, "per_nm²": 11.2, "each_further_copy_eV": {"rev-vdW-DF2": 1.93, "r²SCAN+rVV10": 2.21, "optB88-vdW": 1.98, "RPBE": 2.8, "range": "0.87 eV, 39% of their mean size (0.28 eV without RPBE)", "signs": "agree"}, "mean_of_all_copies_eV": {"rev-vdW-DF2": -1.59, "r²SCAN+rVV10": -1.48, "optB88-vdW": -1.56, "RPBE": -0.9}, "in_rev-vdW-DF2": {"copies_by_their_bonds": {"C to 1 Al and 1 Sc": 9, "C to 1 Al": 3, "C to 1 Al and 1 Sc; H to 1 Sc": 1}, "bonds_to_the_slab_Å": {"C–Al": "2.05 to 2.21", "C–Sc": "2.38 to 2.66", "H–Sc": "2.16"}, "to_the_nearest_other_copy_Å": "2.65 to 3.16", "mean_bader_charge_e": -0.73, "work_function_eV": 3.6, "largest_move_of_a_slab_atom_Å": 0.37, "the_last_copy_is_bonded": "C to 1 Al and 1 Sc", "the_last_copy's_wavenumbers_cm-1": "288 369 399 485 542 574 1181 1403 1436 3024 3077 3149", "structure_Å": "C 9.75 -0.08 1.63; C 0.96 1.60 1.63; C 3.67 0.59 1.42; C 6.81 4.69 1.52; C 1.88 7.85 2.42; C -0.80 8.35 1.85; C 3.84 3.48 1.65; C -1.78 2.97 2.11; C 0.99 4.87 1.73; C 6.85 1.54 1.69; C 6.87 8.22 1.75; C -2.19 6.10 1.78; C 4.34 6.50 1.51"}}], "denser_layers": "With 14 copies DFT's relaxations left no such layer: one of the slab's atoms left its site (5 starts); two copies came within bonding distance (2 starts). Beyond 12 in the cell further copies are unbound against CH3(g) in every method, so those rows are forced packings. A real layer may saturate well before that.", "lower_structures": ["In rev-vdW-DF2, with 13 in the cell, a start in which one of the slab's atoms left its site ended 3.70 eV a cell lower, so that layer is at best metastable."], "whether_the_methods_agree_on_further_copies": {"margin_eV": 0.05, "on_each_member's_sign": {"agree": 7, "disagree": 0}, "on_each_pair's_order": {"agree": 18, "disagree": 0, "too_close_to_tell": 3}}, "run_times": ["a search for a fragment's layers with the learned potential PET-MAD (128 atoms): 4,426 s on 16 vCPUs (AMD EPYC).", "anneals by molecular dynamics, and relaxations with a learned potential, and not DFT, 9 runs (68 to 128 atoms): 45 to 159 s each on one shared H100.", "relaxations with a learned potential, and not DFT, 9 runs (68 to 128 atoms): 1 to 7 s each on one shared H100.", "rev-vdW-DF2 relaxation of a slab in our DFT code, 37 runs (64 to 128 atoms): 17 to 751 s each on 16 vCPUs (AMD EPYC).", "rev-vdW-DF2 single point on a slab in our DFT code, with a search for lower electronic states, 9 runs (64 to 116 atoms): 14 to 233 s each on 16 vCPUs (AMD EPYC).", "r²SCAN+rVV10 single point on a slab in our DFT code, with a search for lower electronic states, 8 runs (64 to 116 atoms): 59 to 123 s each on 16 vCPUs (AMD EPYC).", "optB88-vdW single point on a slab in our DFT code, with a search for lower electronic states, 8 runs (64 to 116 atoms): 23 to 47 s each on 16 vCPUs (AMD EPYC).", "RPBE single point on a slab in our DFT code, with a search for lower electronic states, 8 runs (64 to 116 atoms): 12 to 38 s each on 16 vCPUs (AMD EPYC).", "rev-vdW-DF2 force constants of an adsorbate by finite differences in our DFT code, 7 runs (68 to 116 atoms): 260 to 321 s each on 16 vCPUs (AMD EPYC, Intel Xeon)."]}